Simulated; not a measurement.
{"film": "amorphous In–Ga oxide (In:Ga = 1:5)", "defect": "an added O₂ molecule", "series": "O₂ molecules in amorphous In–Ga oxide (In:Ga = 1:5), from site to site", "method": "Plane-wave PAW DFT in our DFT code, at the one k-point (¼, ¼, ¼) and at the film's own fixed lattice. r²SCAN found the structures, with the middle of a smooth cutoff at 330 eV in the searches and then at 540 eV. HSE06, DD-PBE0 and HISS are single points at those structures, at 510 eV. DD-PBE0 has 1/ε∞ = 0.298 of exact exchange, by the film's calculated ε∞, and HISS is a double range-separated hybrid. An even number of electrons was relaxed without spin, and then tested for a lower magnetic state in r²SCAN, but not in the hybrids. \"HSE06, relaxed\" is no single point, but has each structure converged again in HSE06. At each charge DFT relaxed starting structures about the site. Where a first round of those gave a form of the wanted sort, with an even number of electrons, a learned potential proposed more. The lowest form of that sort was taken, which needn't be the lowest in the cell. Where hops were searched, it then settled, step by step, into any lower minimum that it reaches with its charge kept, either over less than 0.2 eV or, if that minimum is no hop away, by a way no higher than its lowest hop. The film wasn't annealed about it. The two added O stay bonded: as a molecule at 0, a superoxide at −1 and a peroxide at −2. Unlike other even forms, the molecule was relaxed with spin, as a triplet, and has to keep at least 1.4 of its spin of 2 on its own atoms. Two separate added O may lie lower, and so may the charge −4, as two oxide ions. The first starts lay within about 3.5 Å of the chosen O, and were followed wherever they relaxed to. No dispersion correction was added, which would lower a molecule's energy in the film. Its turning and rattling are treated as harmonic vibrations, which is crude in a wide void. A formation energy has the Fermi level at the same method's conduction edge, counts O from ½O₂ at rest, and has Kumagai and Oba's correction for a charge's images. A level (q/q′) is the Fermi level at which those charges' lowest forms tie. Unless they say otherwise, levels are counted from the same method's conduction edge in the perfect cell, with its atoms at rest, so a positive one is in the band. The valence edge is that cell's highest filled level, and a level under it means that the holes would rather be in the band. Two charges' forms may lie at different places, and what is calculated from both then includes the energy of that move. The edges are from a 2×2×2 mesh through Γ. Electrons that spread over more than a quarter of the atoms are the band's, and give no value. Atoms' charges and spins, lengths and harmonic wavenumbers are r²SCAN's, the last with all but the defect's own atoms held. A free energy adds the ideal gases, those atoms' modes and an O₂'s spin states, less the chosen O's three modes for each O of the film that those atoms include or replace, and no other change in the film's vibrations or edges. To see whether the glass itself had relaxed, each of r²SCAN's forms was undone and relaxed, which can miss a gain. A form one hop away wasn't, and may include one. It's the end of a hop that was recorded, and others may end lower. In, Ga and Zn count as bonded to O, F or N within 2.65, 2.35 and 2.5 Å, and to Cl within 0.35 more. Two anions are bonded within 2.1 Å, or 2.3 with Cl. A metal's count of O leaves out an added O₂. Its bond to O is broken or made if it passes that length by 0.15 Å on both sides. Coordinates are in Å from the middle of the defect's anions, or from the O that has most of a lone hole, as are a form's distances to the chosen site and to other forms. The film's change leaves out any atom that is added or taken out, with its bonds.", "film's_making": "The film is modelled by 8 cubic, periodic and stoichiometric cells of 180 atoms, with no surface and no hydrogen of their own. A learned potential cooled each from a melt, at 10 K/ps from 1,900 to 700 K, at no pressure. r²SCAN relaxed the cells to zero pressure, though a cube keeps a shear stress of about 1 GPa, and aged them: it put a vacancy (neutral, and +2) or a proton at each O, or a hydride beside each metal atom, relaxed, undid that and relaxed again, and kept any form that was over 0.04 eV lower with no O–O or metal–metal bond. A wider search can still find lower ones. A sputtered or ALD film isn't made so, and its structure may differ.", "known_errors": "At 30 sites of ten such defects in three compositions, r²SCAN's search was repeated with up to twice the starts and other random shakes. Of their 55 forms, 51 kept their energy within 0.05 eV. The other four differed by 0.3 to 0.5 eV (20 to 35% of r²SCAN's mean gap), two each way, so a search can miss a lower form. In cells four times as large, relaxed again in r²SCAN at the lower cutoff and with no new search, 55 formation energies moved by 0.13 eV, and 39 levels by 0.12 (root mean squares; both about 9% of that gap). Those of charged added O, of two holes and of two trapped electrons moved by up to 0.5. At the same structures, 16 r²SCAN levels differed in VASP by 0.04 eV, and 47 formation energies by 0.08 (root mean squares; 3 and 6% of that gap). From each method's conduction edge, 27 two-electron levels of added O, and of N, F or Cl in an O's place, lay on average 0.60 eV higher in r²SCAN than in the RPA with G₀W₀'s edge, and 0.42 higher in HSE06 (20 and 14% of G₀W₀'s gap). DD-PBE0's and HISS's differed from the RPA's by 2 and 4% of it (root mean squares).", "lab_check": "No energy or level of this defect in an amorphous film was compared with a measurement, so those and their trends with composition are unchecked. We found no sound measured energy of a peroxide of In, Ga or Zn. In crystals, the enthalpies of making Li₂O₂, SrO₂ and BaO₂ from their metals' oxides and O₂ were compared with measured ones, at 298 K and with r²SCAN's harmonic modes. HSE06's were too high by 0.29 eV for each added O (a root mean square; 49% of their size), which misses our bar of 0.2 eV, DD-PBE0's by 49%, HISS's by 41% and r²SCAN's by 27%. HSE06's changes between metals were off by 17% of the measured changes, within our bar of 50%. HSE06's gap of amorphous InGaZnO₄ is 21% under measured ones, and DD-PBE0's and HISS's are 8 to 9% over.", "cell": {"atoms": "In12 Ga60 O108", "side_Å": 13.06, "film's_density_g/cm³": 5.5}, "site": "cell 4, site 177, an O that was chosen beside its cell's widest void", "cell's_gap_eV": {"r²SCAN": 2.01, "HSE06": 3.14, "DD-PBE0": 4.34, "HISS": 4.18, "HSE06, relaxed": 3.17}, "calculated_static_permittivity_in_the_correction": 11.8, "charges": [{"charge": "0", "starting_structures": "37, of which 1 shared their charge with a band, or had another spin on the molecule", "it_is": "a triplet O₂ molecule", "bonds": ["O–O at 1.214 Å"], "its_anions": [{"atom": "O", "its_metals_(and_how_many_O_each_has)": "none", "Bader_charge_e": -0.02, "spin": 0.96}, {"atom": "O", "its_metals_(and_how_many_O_each_has)": "none", "Bader_charge_e": -0.08, "spin": 0.89}], "from_the_chosen_site_Å": 2.35, "film's_change": {"furthest_move": "O by 1.12 Å", "move_over_0.5_Å": "6 O and 2 Ga", "bonds_broken": "4 Ga–O", "bonds_made": "2 Ga–O"}, "atoms_within_3.5_Å_xyz": "O -0.13 -0.49 -0.34; O 0.13 0.49 0.34; O 2.61 -1.16 -0.17; Ga 2.72 0.50 0.78; O -2.12 -0.15 -2.07; O -0.86 2.70 -0.98; O 1.99 -0.66 2.31; In 1.42 -2.60 1.00; O -0.63 -2.69 1.51; Ga -1.59 1.55 -2.26; O -1.18 -0.34 2.92; O 2.72 1.46 -0.88; Ga -2.09 -1.63 1.86; O -3.13 -0.50 0.79; Ga 0.59 -0.04 3.38; O 1.79 -0.88 -2.82", "its_own_atoms'_wavenumbers_cm⁻¹": [1535, 183, 176, 119, 104, 67], "formation_energy_eV": {"r²SCAN": 0.18, "HSE06": 0.63, "DD-PBE0": 0.64, "HISS": 0.63, "HSE06, relaxed": 0.63}, "to_add_for_a_free_energy_eV": {"against": "0.2 bar of O₂", "100 °C": 0.6}}, {"charge": "−1", "starting_structures": "14, of which 1 shared their charge with a band, or had another spin on the molecule", "it_is": "a superoxide ion", "bonds": ["O–O at 1.318 Å"], "its_anions": [{"atom": "O", "its_metals_(and_how_many_O_each_has)": "In at 2.30 Å (6 O)", "Bader_charge_e": -0.4, "spin": 0.46}, {"atom": "O", "its_metals_(and_how_many_O_each_has)": "Ga at 2.14 Å (5 O)", "Bader_charge_e": -0.36, "spin": 0.48}], "from_the_chosen_site_Å": 1.81, "film's_change": {"furthest_move": "O by 1.05 Å", "move_over_0.5_Å": "5 O and 2 Ga", "bonds_broken": "3 Ga–O", "bonds_made": "2 Ga–O"}, "atoms_within_3.5_Å_xyz": "O -0.24 -0.61 -0.01; O 0.24 0.61 0.01; Ga 2.37 0.68 0.22; In 1.19 -2.36 0.45; O 1.86 -0.53 1.87; O 2.47 -0.99 -0.73; Ga -2.12 -1.40 1.32; O -1.33 -0.18 2.54; Ga 0.46 0.13 2.91; O -2.09 -0.03 -2.39; O -0.90 -2.79 1.23; O 2.55 1.66 -1.43; O -3.33 -0.38 0.30; O -1.00 2.88 -1.42; O 2.07 2.43 1.18", "its_own_atoms'_wavenumbers_cm⁻¹": [1199, 453, 290, 237, 209, 168], "highest_filled_Kohn–Sham_level,_where_it's_over_the_valence_edge_and_lies_at_the_defect,_from_the_conduction_edge_eV": {"r²SCAN": -1.31, "HSE06": -2.51, "DD-PBE0": -3.72, "HISS": -3.59, "HSE06, relaxed": -2.38}, "formation_energy_eV": {"r²SCAN": -0.77, "HSE06": -0.56, "DD-PBE0": -1.05, "HISS": -1.03, "HSE06, relaxed": -0.59}, "of_which_the_images'_correction_in_r²SCAN_eV": 0.09, "to_add_for_a_free_energy_eV": {"against": "0.2 bar of O₂"}}, {"charge": "−2", "starting_structures": "40", "it_is": "a peroxide ion", "bonds": ["O–O at 1.484 Å"], "its_anions": [{"atom": "O", "its_metals_(and_how_many_O_each_has)": "Ga at 2.04 Å (4 O), In at 2.17 Å (6 O)", "Bader_charge_e": -0.72}, {"atom": "O", "its_metals_(and_how_many_O_each_has)": "Ga at 2.10 Å (5 O), Ga at 2.12 Å (4 O)", "Bader_charge_e": -0.68}], "from_the_chosen_site_Å": 1.54, "film's_change": {"furthest_move": "O by 1.08 Å", "move_over_0.5_Å": "7 O and 2 Ga", "bonds_broken": "3 Ga–O", "bonds_made": "3 Ga–O"}, "atoms_within_3.5_Å_xyz": "O -0.27 -0.67 -0.15; O 0.27 0.67 0.15; Ga 0.55 0.34 2.22; Ga -1.92 -1.22 0.93; Ga 2.35 0.78 -0.16; In 1.24 -2.22 0.03; O 2.07 -0.49 1.46; O -1.29 -0.07 2.31; O 2.47 -0.85 -1.19; O -0.97 -2.91 0.99; O -3.26 -0.27 -0.08; O 0.01 2.08 2.69; O 2.09 2.58 0.79", "its_own_atoms'_wavenumbers_cm⁻¹": [860, 529, 390, 332, 307, 269], "highest_filled_Kohn–Sham_level,_where_it's_over_the_valence_edge_and_lies_at_the_defect,_from_the_conduction_edge_eV": {"r²SCAN": -1.08, "HSE06": -2.26, "DD-PBE0": -3.47, "HISS": -3.31, "HSE06, relaxed": -2.16}, "formation_energy_eV": {"r²SCAN": -1.27, "HSE06": -1.22, "DD-PBE0": -2.18, "HISS": -2.02, "HSE06, relaxed": -1.28}, "of_which_the_images'_correction_in_r²SCAN_eV": 0.4, "to_add_for_a_free_energy_eV": {"against": "0.2 bar of O₂"}}], "between_the_charges'_forms_in_r²SCAN_Å": {"0 and −1": 0.6, "0 and −2": 1.0, "−1 and −2": 0.4}, "levels_from_the_conduction_edge_eV": {"(0/−2)": {"r²SCAN": -0.73, "HSE06": -0.93, "DD-PBE0": -1.41, "HISS": -1.32, "HSE06, relaxed": -0.95}, "(0/−1)": {"r²SCAN": -0.95, "HSE06": -1.19, "DD-PBE0": -1.69, "HISS": -1.66, "HSE06, relaxed": -1.22}, "(−1/−2)": {"r²SCAN": -0.51, "HSE06": -0.67, "DD-PBE0": -1.13, "HISS": -0.99, "HSE06, relaxed": -0.69}}, "correlation_energy_U,_the_second_electron's_level_less_the_first's_eV": {"r²SCAN": 0.44, "HSE06": 0.52, "DD-PBE0": 0.56, "HISS": 0.68, "HSE06, relaxed": 0.52}, "stablest_of_these_charges_at_the_conduction_edge,_before_any_hop": {"r²SCAN": "−2", "HSE06": "−2", "DD-PBE0": "−2", "HISS": "−2", "HSE06, relaxed": "−2"}, "those_methods_agree_on_it": true, "note_on_the_runs": "A run of rough relaxations has up to four, with the time of all and the steps of the longest.", "run_times": ["rough r²SCAN relaxations of a search, in our DFT code, 10 runs (182 atoms): 246 to 3,439 s each on 8 vCPUs (AMD EPYC, Intel Xeon).", "rough r²SCAN relaxations of a search, in our DFT code, 33 runs (180 to 182 atoms): 165 to 4,080 s each on 4 vCPUs (AMD EPYC, Intel Xeon).", "relaxations with a learned potential, and not DFT, 2 runs (182 atoms): 5 to 9 s each on one shared H100.", "r²SCAN relaxation and single point, in our DFT code (182 atoms): 1,338 s on 16 vCPUs (Intel Xeon).", "single points in HSE06, DD-PBE0, HISS, with the search for lower states, in our DFT code, 3 runs (182 atoms): 44 to 311 s each on one H100.", "HSE06 relaxation and single point, in our DFT code, 3 runs (182 atoms): 42 to 102 s each on one H100.", "r²SCAN force constants by finite differences, in our DFT code, 4 runs (180 to 182 atoms): 201 to 2,603 s each on 8 vCPUs (AMD EPYC, Intel Xeon).", "r²SCAN relaxation and single point, in our DFT code, 5 runs (180 to 182 atoms): 210 to 1,063 s each on 8 vCPUs (AMD EPYC, Intel Xeon).", "the molecule O₂ in each method, in our DFT code (2 atoms): 52 s on one H200.", "rough r²SCAN relaxations of a search, in our DFT code (180 atoms): 13 s on one H200.", "r²SCAN relaxation and single point, in our DFT code (180 atoms): 11 s on one H200.", "single points in HSE06, DD-PBE0, HISS, with the search for lower states, in our DFT code (180 atoms): 37 s on one H200.", "HSE06 relaxation and single point, in our DFT code (180 atoms): 20 s on one H200.", "single points in r²SCAN, HSE06, DD-PBE0, HISS, with the search for lower states, in our DFT code (180 atoms): 137 s on one H200.", "single points in HSE06, with the search for lower states, in our DFT code (180 atoms): 36 s on one H200."]}